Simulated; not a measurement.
{"formula": "GaTiF5", "space_group": "C2/c", "property": "refractive index and optical absorption", "method": {"name": "r²SCAN+U by independent particles, moved to HSE06's gap, without excitons, local fields, phonons or spin–orbit coupling", "program": "dft", "known_error": "In our tests on 54 crystals with direct gaps over 1.2 eV, it missed the refractive index measured below the gap by 3% on average, while Abbe numbers were about a quarter too high, and absorption near the edge was often only half the measured."}, "notes": ["The onsets share the error of HSE06's gap. We have no test on such crystals, and in our tests on other compounds of early transition metals HSE06 was usually wider than the measured gap, mostly an edge of absorption, by 0.4 to 1.0 eV.", "The remaining notes are on the crystal's structure and ground state.", "In our tests on five chlorides and bromides, the gap in r²SCAN with a U was up to 1.5 eV too narrow. We have tested no fluoride, whose gap may be several eV too narrow."], "caution": "The crystal's structure or ground state is in some doubt; see the notes after the results.", "structure": {"cell": {"a": 7.821, "b": 7.557, "c": 7.439, "beta": 98.62}, "sites": [["Ga", "4e", 0, 0.4596, 0.25], ["Ti", "4a", 0, 0, 0], ["F", "4e", 0, 0.9194, 0.25], ["F", "8f", 0.0673, 0.2244, 0.0878], ["F", "8f", 0.2276, 0.063, 0.514]], "relaxed_in": "r²SCAN+U (U = 1.4 eV on Ti)", "starting_structure": "a calculated one from the Alexandria database"}, "values": {"refractive_index_at_long_wavelengths": 1.76, "electronic_permittivity": 3.08, "refractive_index_at_589_nm": 1.83, "refractive_index_at_589_nm_by_polarisation": {"at 6° from c": 1.76, "along b": 1.83, "nearly perpendicular to the bc plane": 1.89}, "birefringence_at_long_wavelengths": 0.106, "birefringence_at_589_nm": 0.137, "abbe_number": null, "onset_of_direct_absorption_at_1_per_μm_eV": 2.9, "onset_above_band_gap_eV": 0.19, "onset_of_direct_absorption_at_10_per_μm_eV": 3.35, "direct_absorption_at_589_nm_per_μm": 0, "efficiency_of_an_ideal_solar_cell_0.5_μm_thick_by_direct_absorption_percent": 5.7}, "ground_state": {"method": "r²SCAN+U", "program": "dft", "energy_above_hull_meV_per_atom": 169, "magnetic_order": "none"}, "notes_on_the_results": {"notes": ["Every transition is moved up by 0.68 eV, which makes the least direct gap 2.71 eV, as in HSE06. That is also its band gap.", "The transition across r²SCAN+U's least direct gap, at Γ, is weak: its Kane energy 2|p|²/m is 0.03 eV, as a mean over polarisations. The first transition at that point whose mean Kane energy is 1 eV or more lies 2.28 eV higher.", "Some polarisation reaches 1 per μm at 2.85 eV, and at 3.26 eV all of them do, a spread of 0.42 eV. The first polarisation lies along b and the last at 26° from c, 90° apart.", "Up to 10 eV, the mean ε₂, smoothed by 0.1 eV, has peaks of 2.2 at 3.5 eV, 1.5 at 5.4 eV, 5.5 at 6.5 eV and 3.1 at 8.2 eV.", "The mean index rises by 0.0749 from 656 to 486 nm, for an Abbe number of 11.1, which doesn't count, since the crystal absorbs at or near those wavelengths.", "Sunlight (AM1.5G) offers 3.9 mA/cm² above the band gap of 2.71 eV, of which a film 500 nm thick on a mirror, with no reflection at its front, absorbs 2.6. With only the radiative loss of a perfect absorber with that gap, a film's efficiency would be 5.7%.", "The remaining notes are on the crystal's structure and ground state.", "The crystal's relaxation moved far from the starting structure."]}, "run_times": {"this_property": ["HSE06 single point with band energies (14 atoms, 45 k-points, bands at 5 k-points): 16 s on 16 vCPUs (AMD EPYC).", "r²SCAN+U single point with independent-particle optics (14 atoms, 192 k-points, 116 bands, k·p interpolation between the k-points): 70 s on 4 vCPUs (AMD EPYC).", "r²SCAN+U single point with independent-particle optics (14 atoms, 192 k-points, 1 k-point for the optics, 31 empty bands): 16 s on 16 vCPUs (AMD EPYC).", "Together these used 13 vCPU-minutes."]}}